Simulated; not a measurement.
{"material": "amorphous Si₅₆Sr₃₅P₉ oxide", "family": "silicate glasses and oxynitrides", "design": {"base": "Si", "second": "P", "second_percent": 9, "third": "Sr", "third_percent": 35, "fourth": null, "fourth_percent": 0, "nitrogen": 0}, "nominal_atomic_percent": {"O": 62.89, "P": 3.34, "Si": 20.78, "Sr": 12.99}, "method": "One cell of this glass, which learned potentials quenched from the melt and DFT then relaxed. One cell's values scatter about the glass's. Springs kept the hot anions from pairing. So fast a quench leaves more disorder than a real glass has, and the composition may really crystallise or unmix. VASP then calculated the cells in r²SCAN+rVV10 at one k-point, without spin. A cell counts as relaxed if no force is over 0.15 eV/Å. A learned potential proposes how the ions follow a strain or a field, and directions in which it slides are pinned. That can leave one cell's modulus a fifth too high. The moduli are Voigt's averages, an upper bound. Neighbours are counted within 1.32 times the cation's usual distance to its three nearest anions, and their means are over the cations. The mean bond length averages each kind of bond's median. The formation energy is from the elements' crystals and molecules, whose runs had their own cutoff and k-meshes, with no correction. The electrons' responses are plain r²SCAN's. The spectrum is of independent electrons on a finer mesh, with the empty bands raised by HSE06's shift. Tauc's line is fitted where α is 30,000 to 200,000 per cm, and no gap is given where it ends well below the cells' lowest transitions. The index is at 633 nm, from ε∞ in a finite field, with that spectrum's dispersion.", "check_against_measurements": {"summary": "Against measurements on dense films and bulk glasses of oxides and oxynitrides, this method's mean error, and its root-mean-square error in a change, were: density 1% low and 5% (45 cases); Young's modulus 18% low and 21% (29 cases); index 1% high and 3% (34 cases); dielectric constant κ 3% low and 37% (76 cases); Tauc gap 13% low and 23% (31 cases, and 1 with no value). Over amorphous materials of all sorts, they were 1% high and 2% for 50 bond lengths, and 1% high and 13% for 53 coordination numbers. No formation energy or thermal conductivity was compared.", "properties": {"density": {"bar": "met", "least_change_taken_as_resolved": "12%"}, "Young's modulus": {"bar": "missed, with an error in a change of 21% (23% among films), against a bar of 11% and 64% for predicting no change", "least_change_taken_as_resolved": "26%"}, "refractive index": {"bar": "missed, with an error in a change of 4.1% among films, against a bar of 3.5% and 19% for predicting no change", "least_change_taken_as_resolved": "7%"}, "dielectric constant κ": {"bar": "missed, with an error in a change of 37% (45% among films), against a bar of 15% and 90% for predicting no change", "least_change_taken_as_resolved": "45%"}, "Tauc gap": {"bar": "missed, with an error in a change of 23%, against a bar of 9% and 39% for predicting no change", "least_change_taken_as_resolved": "26%"}, "mean bond length": {"bar": "missed, with an error in a change of 2.7% among films, against a bar of 2% and 22% for predicting no change", "least_change_taken_as_resolved": "4%"}, "mean coordination number": {"bar": "missed, with an error in a change of 13% (15% among films), against a bar of 10% and 69% for predicting no change", "least_change_taken_as_resolved": "17%"}}}, "atoms_in_the_cell": {"O": 65, "P": 4, "Si": 21, "Sr": 13}, "density_g_per_cm3": 3.089, "youngs_modulus_gpa": 56.752, "mean_coordination": 4.974, "mean_bond_length_angstrom": 2.081, "formation_energy_ev_per_atom": -3.06, "static_dielectric_constant": 6.841, "refractive_index": 1.566, "tauc_gap_ev": 6.459, "bulk_modulus_gpa": 43.453, "shear_modulus_gpa": 22.129, "electronic_dielectric_constant": 2.418, "hse06_gap_between_levels_at_gamma_ev": 5.802, "failures": [], "structure_from_the_learned_potential": {"cubic_cell_side_angstrom": 11.621, "positions_angstrom": {"O": [[0.62, 8.532, 4.984], [6.504, 5.997, 11.49], [5.97, 9.009, 9.407], [7.433, 2.877, 4.835], [9.782, 1.904, 4.658], [0.261, 5.857, 3.296], [0.545, 0.079, 1.7], [1.345, 4.388, 7.335], [9.032, 0.976, 7.019], [0.181, 3.526, 3.136], [5.791, 3.551, 10.597], [4.336, 3.437, 8.46], [1.441, 9.864, 9.226], [10.136, 0.776, 0.448], [6.174, 4.984, 4.048], [6.582, 8.073, 2.885], [2.299, 9.262, 6.916], [11.487, 10.523, 11.195], [0.364, 7.898, 10.709], [8.321, 4.643, 10.239], [11.003, 8.742, 7.256], [10.824, 11.408, 5.337], [9.437, 5.795, 8.243], [3.179, 4.577, 10.537], [7.42, 3.821, 0.939], [6.856, 10.19, 1.298], [2.066, 4.522, 4.84], [8.476, 10.546, 11.103], [11.392, 1.601, 7.96], [10.43, 6.578, 5.999], [9.313, 0.854, 9.566], [2.421, 1.843, 4.079], [3.317, 8.44, 4.725], [9.333, 4.256, 3.542], [8.22, 5.151, 5.877], [4.524, 1.175, 5.224], [2.517, 4.581, 2.234], [0.737, 1.274, 11.038], [3.641, 1.967, 10.481], [11.108, 4.631, 9.869], [5.892, 10.098, 7.051], [5.678, 5.782, 8.593], [8.279, 1.998, 2.49], [3.882, 5.213, 6.611], [2.224, 0.93, 6.395], [6.063, 3.909, 6.631], [9.328, 3.195, 8.368], [2.527, 9.416, 2.507], [9.685, 8.775, 4.719], [8.016, 11.441, 5.028], [2.322, 9.657, 11.578], [2.745, 7.202, 0.834], [2.819, 11.019, 4.559], [2.82, 7.635, 8.949], [8.049, 7.561, 6.965], [10.275, 5.277, 1.348], [7.624, 1.333, 11.62], [5.679, 1.887, 1.645], [4.991, 10.058, 3.326], [1.86, 6.736, 6.295], [9.311, 9.8, 1.78], [8.079, 8.206, 0.218], [4.643, 8.991, 0.995], [3.943, 10.199, 8.708], [5.978, 11.547, 9.07]], "P": [[5.548, 10.177, 8.533], [3.04, 0.901, 5.1], [0.041, 0.317, 0.321], [8.268, 9.601, 0.739]], "Si": [[2.307, 5.163, 6.339], [5.805, 9.217, 2.144], [9.831, 1.669, 8.259], [9.388, 0.472, 5.459], [6.96, 4.518, 11.139], [3.464, 9.763, 3.784], [5.027, 4.685, 7.654], [6.907, 4.381, 5.312], [2.731, 9.13, 8.496], [8.899, 0.502, 11.066], [8.703, 2.765, 3.833], [10.731, 8.211, 5.768], [4.218, 3.402, 10.119], [10.705, 4.749, 2.761], [7.185, 2.239, 1.314], [2.046, 8.213, 5.703], [8.97, 6.301, 6.716], [9.63, 4.508, 9.272], [1.423, 4.659, 3.344], [0.942, 9.372, 10.723], [3.003, 8.719, 1.098]], "Sr": [[0.986, 5.691, 0.289], [11.191, 10.108, 3.246], [7.316, 9.098, 5.19], [0.335, 6.734, 8.468], [4.359, 6.745, 10.546], [0.458, 2.505, 5.561], [4.386, 3.283, 3.224], [0.434, 10.945, 7.298], [5.026, 0.314, 11.338], [6.416, 1.051, 6.696], [7.802, 6.203, 2.019], [7.58, 7.284, 9.43], [1.436, 2.823, 9.348]]}}, "structure_relaxed_by_dft": {"cubic_cell_side_angstrom": 11.586, "positions_angstrom": {"O": [[0.633, 8.528, 4.967], [6.483, 5.986, 11.485], [5.984, 8.998, 9.387], [7.383, 2.868, 4.773], [9.744, 1.898, 4.647], [0.254, 5.825, 3.24], [0.556, 0.114, 1.682], [1.331, 4.387, 7.317], [8.972, 0.976, 6.983], [0.177, 3.488, 3.108], [5.763, 3.547, 10.578], [4.359, 3.396, 8.41], [1.438, 9.839, 9.205], [10.104, 0.793, 0.428], [6.202, 5.035, 4.031], [6.57, 8.07, 2.892], [2.317, 9.252, 6.9], [11.435, 10.483, 11.177], [0.347, 7.864, 10.679], [8.304, 4.623, 10.241], [10.977, 8.719, 7.241], [10.781, 11.359, 5.322], [9.426, 5.783, 8.242], [3.156, 4.568, 10.442], [7.37, 3.791, 0.968], [6.83, 10.158, 1.257], [2.046, 4.51, 4.822], [8.465, 10.494, 11.052], [11.341, 1.602, 7.908], [10.427, 6.555, 5.986], [9.274, 0.836, 9.516], [2.379, 1.842, 4.078], [3.337, 8.425, 4.711], [9.29, 4.229, 3.495], [8.265, 5.082, 5.875], [4.49, 1.239, 5.221], [2.53, 4.538, 2.214], [0.73, 1.25, 10.959], [3.62, 1.949, 10.433], [11.087, 4.591, 9.851], [5.866, 10.1, 7.045], [5.672, 5.762, 8.574], [8.258, 1.934, 2.467], [3.878, 5.187, 6.582], [2.208, 0.954, 6.402], [6.069, 3.908, 6.595], [9.275, 3.189, 8.346], [2.508, 9.412, 2.513], [9.65, 8.734, 4.697], [7.963, 11.407, 4.99], [2.307, 9.618, 11.552], [2.715, 7.166, 0.869], [2.829, 11.007, 4.578], [2.813, 7.607, 8.929], [8.026, 7.519, 6.943], [10.231, 5.224, 1.292], [7.584, 1.324, 11.562], [5.638, 1.841, 1.652], [4.978, 10.077, 3.3], [1.868, 6.727, 6.273], [9.271, 9.821, 1.78], [8.094, 8.169, 0.242], [4.621, 8.953, 1.003], [3.946, 10.171, 8.725], [5.97, 11.533, 9.071]], "P": [[5.546, 10.167, 8.53], [3.015, 0.927, 5.107], [0.038, 0.324, 0.307], [8.25, 9.574, 0.735]], "Si": [[2.301, 5.152, 6.315], [5.792, 9.207, 2.138], [9.779, 1.664, 8.219], [9.34, 0.458, 5.431], [6.935, 4.503, 11.131], [3.461, 9.761, 3.781], [5.029, 4.666, 7.621], [6.92, 4.382, 5.284], [2.734, 9.109, 8.482], [8.864, 0.493, 11.019], [8.67, 2.736, 3.793], [10.71, 8.192, 5.745], [4.203, 3.382, 10.065], [10.667, 4.706, 2.711], [7.145, 2.196, 1.311], [2.059, 8.205, 5.684], [8.967, 6.269, 6.704], [9.603, 4.489, 9.264], [1.423, 4.626, 3.315], [0.927, 9.34, 10.695], [2.982, 8.687, 1.116]], "Sr": [[0.968, 5.652, 0.274], [11.152, 10.089, 3.21], [7.283, 9.064, 5.195], [0.349, 6.701, 8.445], [4.342, 6.72, 10.537], [0.429, 2.514, 5.551], [4.392, 3.256, 3.257], [0.437, 10.92, 7.278], [4.951, 0.282, 11.325], [6.376, 1.062, 6.682], [7.765, 6.177, 2.057], [7.581, 7.268, 9.423], [1.438, 2.796, 9.294]]}}, "run_times": ["melt and quench on the learned potential PET-MAD-S 1.6 (with VASP's single points, to correct its pressure), 6 runs (96 to 103 atoms): 4,514 to 7,765 s each on 4 vCPUs (AMD EPYC, Intel Xeon).", "r²SCAN+rVV10 relaxation in VASP, 6 runs (96 to 103 atoms): 545 to 1,300 s each on 16 vCPUs (AMD EPYC, Intel Xeon).", "r²SCAN response to a field in VASP, 4 runs (96 to 103 atoms): 1,524 to 2,954 s each on 16 vCPUs (AMD EPYC).", "r²SCAN+rVV10 force constants in VASP, 4 runs (96 to 103 atoms): 515 to 1,137 s each on 16 vCPUs (AMD EPYC, Intel Xeon).", "r²SCAN+rVV10 elastic constants in VASP, 6 runs (96 to 103 atoms): 571 to 1,494 s each on 16 vCPUs (AMD EPYC, Intel Xeon).", "HSE06 levels in VASP, 4 runs (96 to 103 atoms): 217 to 241 s each on 16 vCPUs (AMD EPYC, Intel Xeon).", "r²SCAN optical spectrum in VASP, 4 runs (96 to 103 atoms): 470 to 1,238 s each on 16 vCPUs (AMD EPYC, Intel Xeon)."]}